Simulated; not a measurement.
{"formula": "Zn3Fe2O7", "space_group": "Cmc2_1", "property": "band gap", "method": {"name": "HSE06, without phonons or spin–orbit coupling", "program": "dft", "known_error": "In our tests on 44 magnetic insulators of 3d metals, HSE06 missed the measured gap, mostly an edge of absorption, by 0.7 eV on average, and was usually too wide."}, "notes": ["Whether the gap is direct is judged in the zone of the magnetic cell, which is twice as large as the crystal's primitive cell and folds its bands.", "The remaining notes are on the crystal's structure and ground state.", "r²SCAN+U can choose the wrong magnetic order, or give one to a crystal that really has none."], "structure": {"cell": {"a": 17.679, "b": 5.248, "c": 5.121}, "sites": [["Zn", "4a", 0, 0.2261, 0], ["Zn", "8b", 0.196, 0.2685, 0.0718], ["Fe", "8b", 0.1035, 0.2579, 0.526], ["O", "4a", 0, 0.1449, 0.61], ["O", "8b", 0.0784, 0.4045, 0.2083], ["O", "8b", 0.1331, 0.0774, 0.816], ["O", "8b", 0.2044, 0.3621, 0.4588]], "relaxed_in": "r²SCAN+U (U = 2.5 eV on Fe)", "starting_structure": "a calculated one from the Alexandria database"}, "values": {"band_gap_eV": 1.55, "gap_type": "indirect", "least_direct_gap_eV": 1.6, "sizes_of_the_largest_moments_within_atomic_spheres_μB": {"Fe": 3.33}}, "ground_state": {"method": "r²SCAN+U", "program": "dft", "energy_above_hull_meV_per_atom": 116, "band_gap_eV": 0.66, "magnetic_order": "antiferromagnetic"}, "run_times": {"this_property": ["HSE06 single point with band energies (48 atoms, 18 k-points, bands at 7 k-points, spin-polarised): 1.9 min on 32 vCPUs (AMD EPYC)."]}}